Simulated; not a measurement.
{"formula": "Tl3Mn2VTe6", "space_group": "C2/m", "property": "magnetic ground state among collinear orders", "method": {"name": "r²SCAN+rVV10", "program": "dft", "known_error": "On metals of V to Ni other than oxides and halides in our tests, it told rightly whether a magnet has a net moment or is an antiferromagnet in 82 of 96, made strong magnets' net moments 14% too large on average, and gave moments to 13 of 22 that have no magnetic order. Its competing phases and elements may have used any of our builds. Put on one zero, their energies agreed within 0.13 meV per atom in nine of ten, but about one magnetic run in fifty ended in another state."}, "notes": ["The moments are spins alone, and a site's is that within a sphere whose radius is about 0.4 of its atom's shortest bond.", "A label such as Te1 counts that element's sites, in the structure's order.", "The values with spin–orbit coupling rest on a further run, with no atom moved and the spins started along c. All the others leave it out.", "The polarisation is averaged over about 0.1 eV.", "Moments that are too large can reverse the polarisation's sign, as they do in iron.", "In our tests, without rVV10, r²SCAN made most magnetic metals' net moments too large, a few by over half. A weak moment can be several times too large, and even a large one may not be real."], "caution": "Some of these results are doubtful; see the notes after them.", "values": {"magnetic_order": "ferromagnetic", "kind_of_order_is_decided_in_this_method": true, "net_moment_μB_per_formula_unit": 10.41, "magnetisation_T": 0.36, "site_moments_μB": {"Mn": 4.15, "V": 2.31, "Te1": -0.1, "Te2": -0.11}, "spin_polarisation_at_fermi_level_percent": 83, "with_spin_orbit": {"sizes_of_spin_moments_μB": {"Mn": 4.16, "V": 2.34}, "net_spin_moment_μB_per_formula_unit": 10.51}, "without_it_on_the_same_k_points": {"sizes_of_spin_moments_μB": {"Mn": 4.16, "V": 2.32}, "net_spin_moment_μB_per_formula_unit": 10.49}, "list_of_orders": [{"order": "parallel spins", "energy_meV_per_magnetic_atom": 0}, {"order": "spins opposed in none of the Mn–Mn pairs at 4.14 Å and half at 7.97 Å", "energy_meV_per_magnetic_atom": 28}, {"order": "spins opposed in none of the Mn–Mn pairs at 4.14 Å and all at 7.97 Å", "energy_meV_per_magnetic_atom": 61}, {"order": "spins opposed in 2/3 of the Mn–Mn pairs at 4.14 Å and all at 7.97 Å", "energy_meV_per_magnetic_atom": 78}, {"order": "spins opposed in all of the Mn–Mn pairs at 4.14 Å and none at 7.97 Å", "energy_meV_per_magnetic_atom": 114}, {"order": "Mn opposed to V", "energy_meV_per_magnetic_atom": 131}]}, "structure": {"cell": {"a": 7.164, "b": 12.425, "c": 7.965, "beta": 107.39}, "sites": [["Tl", "2a", 0, 0, 0], ["Tl", "4g", 0, 0.3355, 0], ["Mn", "4h", 0, 0.167, 0.5], ["V", "2d", 0, 0.5, 0.5], ["Te", "4i", 0.2326, 0, 0.693], ["Te", "8j", 0.2304, 0.3339, 0.697]], "relaxed_in": "r²SCAN+rVV10", "starting_structure": "a calculated one from the Alexandria database"}, "ground_state": {"method": "r²SCAN+rVV10", "program": "dft", "energy_above_hull_meV_per_atom": 12}, "notes_on_the_results": {"notes": ["By their coarse meshes of k-points, the list's energies can be several meV off.", "This is the lowest state found from 15 collinear starts. The list's distances and energies, per Mn or V atom, are from rougher runs with fewer k-points, on the structure relaxed from parallel spins. With the two compared states relaxed and with the full k-points, the best other state of short period (spins opposed in none of the pairs at 4.14 Å and all at 7.97 Å) lies 57 meV per Mn or V atom higher. An order that turns over less often, as with two layers up and two down, or unevenly, as with one spin in four, lies closer to parallel spins, at +28 meV per Mn or V atom with the full k-points, but isn't counted as the best other state. The list leaves out further states, from +80 up."]}}